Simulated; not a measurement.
{"series": "Core levels after adsorption of TiBr4 on the metals, nitrides and oxides that meet in selective deposition", "what_changes": "the surface", "about": "These values are gathered from the members' own records, and the series may have further members that aren't given here. A pair of members is compared in the methods that have both. The methods disagree on it if two put it in opposite orders, each by more than any stated margin, and it's otherwise too close to tell if one is within that margin. Signs are counted likewise. A percentage is null where the mean size is within the margin. Agreement between methods doesn't show that they're right.", "quantities": [{"quantity": "Ti 2p3/2 binding energy from the Fermi level, in eV", "methods_and_checks": ["Plane-wave PAW DFT in VASP 6.6.1, as the difference of total energies with and without a core hole, corrected on a surface for the hole's periodic images. Each functional takes the same structure, which r²SCAN+rVV10 in our DFT code relaxed, mostly from a learned potential's proposal. Each element's binding energies are tied to one measured line, so the functionals' agreement on their size shows little, and it's their changes between members that test them. The runs have a frozen core, and on our test molecules r²SCAN's 2p shifts of Al, Si, P and S were on average 6 to 7% larger than all-electron PySCF's, by up to 0.6 eV, and some metals' were off by as large a share or more. A small shift whose initial- and final-state parts nearly cancel can be off by a larger one. A member with unlike atoms of an element gives the sort that its note names. Unless the quantity names an element, that atom can be of another element from one member to the next, as the one that binds comes first. Outside metals each face has its own zero, its vacuum level, so a change of binding energy between faces includes that of their potentials, and spectra wouldn't show it as it stands. Members can differ in their site and coverage, and their own records have the known errors."], "members": [{"member": "bare Cu(111)", "note": "2p3/2 of Ti in TiBr4, bonded to 4 Br, and to 3 Cu of the surface; its own record has a doubt; its sort is unchecked against measurements. The runs have no spin, and for such a Ti cases with and without spin compare poorly.", "RPBE": 454.78, "PBEsol": 454.79}, {"member": "bare Ru(0001)", "note": "2p3/2 of Ti in TiBr4, bonded to 4 Br, and to 4 Ru of the surface; its own record has a doubt; its sort is unchecked against measurements. The runs have no spin, and for such a Ti cases with and without spin compare poorly.", "RPBE": 454.39, "PBEsol": 454.39}, {"member": "Ru(0001), with a quarter layer of O in hcp hollows (2×2)", "note": "2p3/2 of Ti in TiBr4, bonded to 4 Br, and to O and 2 Ru of the surface; its own record has a doubt; its sort is unchecked against measurements. The runs have no spin, and for such a Ti cases with and without spin compare poorly.", "RPBE": 455.2, "PBEsol": 455.18}, {"member": "bare Mo(110)", "note": "2p3/2 of Ti in TiBr4, bonded to 4 Br, and to 4 Mo of the surface; its own record has a doubt; its sort is unchecked against measurements. The runs have no spin, and for such a Ti cases with and without spin compare poorly.", "RPBE": 453.94, "PBEsol": 453.96}, {"member": "bare TiN(100)", "note": "2p3/2 of Ti in TiBr4, bonded to 4 Br, and to N of the surface; its own record has a doubt; its sort is unchecked against measurements. The runs have no spin, and for such a Ti cases with and without spin compare poorly.", "RPBE": 454.71, "PBEsol": 454.72}]}, {"quantity": "shift from free TiBr4's Ti bonded to 4 Br, in eV", "methods_and_checks": ["Plane-wave PAW DFT in VASP 6.6.1, as the difference of total energies with and without a core hole, corrected on a surface for the hole's periodic images. Each functional takes the same structure, which r²SCAN+rVV10 in our DFT code relaxed, mostly from a learned potential's proposal. Each element's binding energies are tied to one measured line, so the functionals' agreement on their size shows little, and it's their changes between members that test them. The runs have a frozen core, and on our test molecules r²SCAN's 2p shifts of Al, Si, P and S were on average 6 to 7% larger than all-electron PySCF's, by up to 0.6 eV, and some metals' were off by as large a share or more. A small shift whose initial- and final-state parts nearly cancel can be off by a larger one. A member with unlike atoms of an element gives the sort that its note names. Unless the quantity names an element, that atom can be of another element from one member to the next, as the one that binds comes first. Outside metals each face has its own zero, its vacuum level, so a change of binding energy between faces includes that of their potentials, and spectra wouldn't show it as it stands. Members can differ in their site and coverage, and their own records have the known errors."], "members": [{"member": "bare Cu(111)", "note": "2p3/2 of Ti in TiBr4, bonded to 4 Br, and to 3 Cu of the surface; counted from free TiBr4's Ti bonded to 4 Br; its own record has a doubt; its sort is unchecked against measurements. The runs have no spin, and for such a Ti cases with and without spin compare poorly.", "RPBE": -4.35, "PBEsol": -4.04}, {"member": "bare Ru(0001)", "note": "2p3/2 of Ti in TiBr4, bonded to 4 Br, and to 4 Ru of the surface; counted from free TiBr4's Ti bonded to 4 Br; its own record has a doubt; its sort is unchecked against measurements. The runs have no spin, and for such a Ti cases with and without spin compare poorly.", "RPBE": -4.48, "PBEsol": -4.19}, {"member": "Ru(0001), with a quarter layer of O in hcp hollows (2×2)", "note": "2p3/2 of Ti in TiBr4, bonded to 4 Br, and to O and 2 Ru of the surface; counted from free TiBr4's Ti bonded to 4 Br; its own record has a doubt; its sort is unchecked against measurements. The runs have no spin, and for such a Ti cases with and without spin compare poorly.", "RPBE": -3.52, "PBEsol": -3.27}, {"member": "bare Mo(110)", "note": "2p3/2 of Ti in TiBr4, bonded to 4 Br, and to 4 Mo of the surface; counted from free TiBr4's Ti bonded to 4 Br; its own record has a doubt; its sort is unchecked against measurements. The runs have no spin, and for such a Ti cases with and without spin compare poorly.", "RPBE": -5.36, "PBEsol": -5.06}, {"member": "bare TiN(100)", "note": "2p3/2 of Ti in TiBr4, bonded to 4 Br, and to N of the surface; counted from free TiBr4's Ti bonded to 4 Br; its own record has a doubt; its sort is unchecked against measurements. The runs have no spin, and for such a Ti cases with and without spin compare poorly.", "RPBE": -6.4, "PBEsol": -6.13}, {"member": "β-Si₃N₄(0001) with 6.0 NH₂ and 6.0 NH per nm²", "note": "2p3/2 of Ti in TiBr4, bonded to 4 Br, and to N of the surface; counted from free TiBr4's Ti bonded to 4 Br; its own record has a doubt; its sort is unchecked against measurements. Its energy was slow to settle, probably as electrons drifted into a level that the hole pulls down, so every functional's value may include some or all of that transfer. Its values, but for PBEsol's, are from a second start, which stops sooner, with less transfer of electrons, and where a transfer is real the first may be the better.", "HSE06": -2.69, "PBEsol": -2.95}, {"member": "hydroxylated α-Al₂O₃(0001), with 15.3 bridging OH per nm²", "note": "2p3/2 of Ti in TiBr4, bonded to 4 Br, and to 3 O of the surface; counted from free TiBr4's Ti bonded to 4 Br; its own record has a doubt; its sort is unchecked against measurements. Its energy was slow to settle, probably as electrons drifted into a level that the hole pulls down, so every functional's value may include some or all of that transfer. Its values, but for PBEsol's, are from a second start, which stops sooner, with less transfer of electrons, and where a transfer is real the first may be the better.", "r²SCAN": -2.28, "HSE06": -2.19, "PBEsol": -2.31}, {"member": "amorphous SiO₂ with 4.1 OH per nm²", "note": "2p3/2 of Ti in TiBr4 (which has no bond to the surface), bonded to 4 Br; counted from free TiBr4's Ti bonded to 4 Br; its sort is unchecked against measurements", "r²SCAN": -0.64, "HSE06": -0.61, "PBEsol": -0.7}, {"member": "α-cristobalite SiO₂(101) with 4.9 single silanols per nm²", "note": "2p3/2 of Ti in TiBr4, bonded to 4 Br, and to O of the surface; counted from free TiBr4's Ti bonded to 4 Br; its sort is unchecked against measurements", "r²SCAN": -0.61, "HSE06": -0.57, "PBEsol": -0.65}, {"member": "α-cristobalite SiO₂(101) with 2.4 OSiMe₃ and 2.4 OH per nm²", "note": "2p3/2 of Ti in TiBr4, bonded to 4 Br, and to O of the surface; counted from free TiBr4's Ti bonded to 4 Br; its own record has a doubt; its sort is unchecked against measurements. Its energy was slow to settle, probably as electrons drifted into a level that the hole pulls down, so every functional's value may include some or all of that transfer.", "r²SCAN": -1.5, "HSE06": -1.42, "PBEsol": -1.56}]}, {"quantity": "Br 3d5/2 binding energy from the Fermi level, in eV", "methods_and_checks": ["Plane-wave PAW DFT in VASP 6.6.1, as the difference of total energies with and without a core hole, corrected on a surface for the hole's periodic images. Each functional takes the same structure, which r²SCAN+rVV10 in our DFT code relaxed, mostly from a learned potential's proposal. Each element's binding energies are tied to one measured line, so the functionals' agreement on their size shows little, and it's their changes between members that test them. The runs have a frozen core, and on our test molecules r²SCAN's 2p shifts of Al, Si, P and S were on average 6 to 7% larger than all-electron PySCF's, by up to 0.6 eV, and some metals' were off by as large a share or more. A small shift whose initial- and final-state parts nearly cancel can be off by a larger one. A member with unlike atoms of an element gives the sort that its note names. Unless the quantity names an element, that atom can be of another element from one member to the next, as the one that binds comes first. Outside metals each face has its own zero, its vacuum level, so a change of binding energy between faces includes that of their potentials, and spectra wouldn't show it as it stands. Members can differ in their site and coverage, and their own records have the known errors."], "members": [{"member": "bare Cu(111)", "note": "3d5/2 of Br in TiBr4, bonded to Ti, and to 2 Cu of the surface; its sort is unchecked against measurements", "r²SCAN": 69.04, "RPBE": 69.1, "PBEsol": 69.07}, {"member": "bare Ru(0001)", "note": "3d5/2 of Br in TiBr4, bonded to Ti, and to 3 Ru of the surface; its own record has a doubt; its sort is unchecked against measurements", "r²SCAN": 69.61, "RPBE": 69.69, "PBEsol": 69.69}, {"member": "Ru(0001), with a quarter layer of O in hcp hollows (2×2)", "note": "3d5/2 of Br in TiBr4, bonded to Ti, and to 2 Ru of the surface; the mean of 1 at 68.95 and 1 at 69.40 in r²SCAN; its own record has a doubt; its sort is unchecked against measurements", "r²SCAN": 69.18, "RPBE": 69.27, "PBEsol": 69.28}, {"member": "bare Mo(110)", "note": "3d5/2 of Br in TiBr4, bonded to Ti, and to 3 Mo of the surface; its own record has a doubt; its sort is unchecked against measurements", "r²SCAN": 69.91, "RPBE": 69.95, "PBEsol": 69.95}, {"member": "bare TiN(100)", "note": "3d5/2 of Br in TiBr4, bonded to Ti, and to Ti of the surface; its sort is unchecked against measurements", "r²SCAN": 69.46, "RPBE": 69.45, "PBEsol": 69.42}], "agreement": {"margin": 0.1, "all methods": {"on_each_member's_sign": {"agree": 5, "disagree": 0}, "on_each_pair's_order": {"agree": 10, "disagree": 0}}, "RPBE against r²SCAN": {"on_each_member's_sign": {"agree": 5, "disagree": 0}, "on_each_pair's_order": {"agree": 10, "disagree": 0}, "mean_difference": 0.052, "mean_absolute_difference_as_percent_of_the_mean_size": 0.1, "mean_absolute_difference_in_changes_between_members_as_percent_of_their_mean_size": 11.1}, "PBEsol against r²SCAN": {"on_each_member's_sign": {"agree": 5, "disagree": 0}, "on_each_pair's_order": {"agree": 10, "disagree": 0}, "mean_difference": 0.042, "mean_absolute_difference_as_percent_of_the_mean_size": 0.1, "mean_absolute_difference_in_changes_between_members_as_percent_of_their_mean_size": 15.2}}}, {"quantity": "shift from free TiBr4's Br bonded to Ti, in eV", "methods_and_checks": ["Plane-wave PAW DFT in VASP 6.6.1, as the difference of total energies with and without a core hole, corrected on a surface for the hole's periodic images. Each functional takes the same structure, which r²SCAN+rVV10 in our DFT code relaxed, mostly from a learned potential's proposal. Each element's binding energies are tied to one measured line, so the functionals' agreement on their size shows little, and it's their changes between members that test them. The runs have a frozen core, and on our test molecules r²SCAN's 2p shifts of Al, Si, P and S were on average 6 to 7% larger than all-electron PySCF's, by up to 0.6 eV, and some metals' were off by as large a share or more. A small shift whose initial- and final-state parts nearly cancel can be off by a larger one. A member with unlike atoms of an element gives the sort that its note names. Unless the quantity names an element, that atom can be of another element from one member to the next, as the one that binds comes first. Outside metals each face has its own zero, its vacuum level, so a change of binding energy between faces includes that of their potentials, and spectra wouldn't show it as it stands. Members can differ in their site and coverage, and their own records have the known errors."], "members": [{"member": "bare Cu(111)", "note": "3d5/2 of Br in TiBr4, bonded to Ti, and to 2 Cu of the surface; counted from free TiBr4's Br bonded to Ti; its sort is unchecked against measurements", "r²SCAN": -2.15, "RPBE": -2.24, "PBEsol": -2.05}, {"member": "bare Ru(0001)", "note": "3d5/2 of Br in TiBr4, bonded to Ti, and to 3 Ru of the surface; counted from free TiBr4's Br bonded to Ti; its own record has a doubt; its sort is unchecked against measurements", "r²SCAN": -1.38, "RPBE": -1.4, "PBEsol": -1.18}, {"member": "Ru(0001), with a quarter layer of O in hcp hollows (2×2)", "note": "3d5/2 of Br in TiBr4, bonded to Ti, and to 2 Ru of the surface; the mean of 1 at -1.88 and 1 at -1.43 in r²SCAN; counted from free TiBr4's Br bonded to Ti; its own record has a doubt; its sort is unchecked against measurements", "r²SCAN": -1.66, "RPBE": -1.66, "PBEsol": -1.47}, {"member": "bare Mo(110)", "note": "3d5/2 of Br in TiBr4, bonded to Ti, and to 3 Mo of the surface; counted from free TiBr4's Br bonded to Ti; its own record has a doubt; its sort is unchecked against measurements", "r²SCAN": -1.5, "RPBE": -1.55, "PBEsol": -1.36}, {"member": "bare TiN(100)", "note": "3d5/2 of Br in TiBr4, bonded to Ti, and to Ti of the surface; counted from free TiBr4's Br bonded to Ti; its sort is unchecked against measurements", "r²SCAN": -3.88, "RPBE": -3.87, "PBEsol": -3.72}, {"member": "β-Si₃N₄(0001) with 6.0 NH₂ and 6.0 NH per nm²", "note": "3d5/2 of Br in TiBr4, bonded to Ti; counted from free TiBr4's Br bonded to Ti; its own record has a doubt; its sort is unchecked against measurements. Its energy was slow to settle, probably as electrons drifted into a level that the hole pulls down, so every functional's value may include some or all of that transfer.", "r²SCAN": -3.17, "HSE06": -3.12, "PBEsol": -3.14}, {"member": "hydroxylated α-Al₂O₃(0001), with 15.3 bridging OH per nm²", "note": "3d5/2 of Br in TiBr4, bonded to Ti; counted from free TiBr4's Br bonded to Ti; its sort is unchecked against measurements", "r²SCAN": -3.7, "HSE06": -3.72, "PBEsol": -3.62}, {"member": "amorphous SiO₂ with 4.1 OH per nm²", "note": "3d5/2 of Br in TiBr4 (which has no bond to the surface), bonded to Ti; counted from free TiBr4's Br bonded to Ti; its sort is unchecked against measurements", "r²SCAN": -0.74, "HSE06": -0.75, "PBEsol": -0.79}, {"member": "α-cristobalite SiO₂(101) with 4.9 single silanols per nm²", "note": "3d5/2 of Br in TiBr4, bonded to Ti; counted from free TiBr4's Br bonded to Ti; its sort is unchecked against measurements", "r²SCAN": -1.12, "HSE06": -1.13, "PBEsol": -1.14}, {"member": "α-cristobalite SiO₂(101) with 2.4 OSiMe₃ and 2.4 OH per nm²", "note": "3d5/2 of Br in TiBr4, bonded to Ti; counted from free TiBr4's Br bonded to Ti; its sort is unchecked against measurements", "r²SCAN": -1.93, "HSE06": -1.93, "PBEsol": -1.95}], "agreement": {"margin": 0.1, "all methods": {"on_each_member's_sign": {"agree": 10, "disagree": 0}, "on_each_pair's_order": {"agree": 42, "disagree": 0, "too_close_to_tell": 3}}, "PBEsol against r²SCAN": {"on_each_member's_sign": {"agree": 10, "disagree": 0}, "on_each_pair's_order": {"agree": 42, "disagree": 0, "too_close_to_tell": 3}, "mean_difference": 0.081, "mean_absolute_difference_as_percent_of_the_mean_size": 4.7, "mean_absolute_difference_in_changes_between_members_as_percent_of_their_mean_size": 8.6}, "RPBE against r²SCAN": {"on_each_member's_sign": {"agree": 5, "disagree": 0}, "on_each_pair's_order": {"agree": 10, "disagree": 0}, "mean_difference": -0.03, "mean_absolute_difference_as_percent_of_the_mean_size": 1.6}, "HSE06 against r²SCAN": {"on_each_member's_sign": {"agree": 5, "disagree": 0}, "on_each_pair's_order": {"agree": 10, "disagree": 0}, "mean_difference": 0.002, "mean_absolute_difference_as_percent_of_the_mean_size": 0.8, "mean_absolute_difference_in_changes_between_members_as_percent_of_their_mean_size": 1.9}}}, {"quantity": "shift from the substrate's own line, of a surface atom that the species has changed, in eV", "methods_and_checks": ["Plane-wave PAW DFT in VASP 6.6.1, as the difference of total energies with and without a core hole, corrected on a surface for the hole's periodic images. Each functional takes the same structure, which r²SCAN+rVV10 in our DFT code relaxed, mostly from a learned potential's proposal. Each element's binding energies are tied to one measured line, so the functionals' agreement on their size shows little, and it's their changes between members that test them. The runs have a frozen core, and on our test molecules r²SCAN's 2p shifts of Al, Si, P and S were on average 6 to 7% larger than all-electron PySCF's, by up to 0.6 eV, and some metals' were off by as large a share or more. A small shift whose initial- and final-state parts nearly cancel can be off by a larger one. A member with unlike atoms of an element gives the sort that its note names. Unless the quantity names an element, that atom can be of another element from one member to the next, as the one that binds comes first. Outside metals each face has its own zero, its vacuum level, so a change of binding energy between faces includes that of their potentials, and spectra wouldn't show it as it stands. Members can differ in their site and coverage, and their own records have the known errors."], "members": [{"member": "bare Cu(111)", "note": "2p3/2 of surface Cu bonded to 9 Cu, and to Ti of the species; its sort is unchecked against measurements", "r²SCAN": 0.43, "RPBE": 0.41, "PBEsol": 0.4}, {"member": "bare Ru(0001)", "note": "3d5/2 of surface Ru bonded to 9 Ru, and to Ti and Br of the species; its own record has a doubt; its sort is unchecked against measurements", "r²SCAN": -0.25, "RPBE": -0.24, "PBEsol": -0.23}, {"member": "Ru(0001), with a quarter layer of O in hcp hollows (2×2)", "note": "3d5/2 of surface Ru bonded to 9 Ru, and to Br and Ti of the species; its own record has a doubt; its sort is unchecked against measurements", "r²SCAN": -0.23, "RPBE": -0.21, "PBEsol": -0.2}, {"member": "bare Mo(110)", "note": "3d5/2 of surface Mo bonded to 10 Mo, and to Ti and Br of the species; the mean of 2 at -0.44 and 2 at -0.09 in r²SCAN; its own record has a doubt; its sort is unchecked against measurements", "r²SCAN": -0.26, "RPBE": -0.26, "PBEsol": -0.26}, {"member": "bare TiN(100)", "note": "2p3/2 of surface Ti bonded to 5 N, and to Br of the species; its sort is unchecked against measurements", "r²SCAN": 0.13, "RPBE": 0.1, "PBEsol": 0.1}, {"member": "β-Si₃N₄(0001) with 6.0 NH₂ and 6.0 NH per nm²", "note": "1s of surface N bonded to 2 H and Si, and to Ti of the species; its own record has a doubt; its sort is unchecked against measurements", "r²SCAN": 2.26, "HSE06": 2.36, "PBEsol": 2.07}, {"member": "hydroxylated α-Al₂O₃(0001), with 15.3 bridging OH per nm²", "note": "1s of surface O bonded to H and 2 Al, and to Ti of the species; its sort is unchecked against measurements", "r²SCAN": 1.74, "HSE06": 1.8, "PBEsol": 1.62}, {"member": "α-cristobalite SiO₂(101) with 4.9 single silanols per nm²", "note": "1s of surface O bonded to H and Si, and to Ti of the species; its sort is unchecked against measurements", "r²SCAN": 0.94, "HSE06": 0.99, "PBEsol": 0.86}, {"member": "α-cristobalite SiO₂(101) with 2.4 OSiMe₃ and 2.4 OH per nm²", "note": "1s of surface O bonded to H and Si, and to Ti of the species; its sort is unchecked against measurements", "r²SCAN": 1.03, "HSE06": 1.08, "PBEsol": 0.93}], "agreement": {"margin": 0.1, "all methods": {"on_each_member's_sign": {"agree": 8, "disagree": 0, "too_close_to_tell": 1}, "on_each_pair's_order": {"agree": 32, "disagree": 0, "too_close_to_tell": 4}}, "PBEsol against r²SCAN": {"on_each_member's_sign": {"agree": 8, "disagree": 0, "too_close_to_tell": 1}, "on_each_pair's_order": {"agree": 32, "disagree": 0, "too_close_to_tell": 4}, "mean_difference": -0.0556, "mean_absolute_difference_as_percent_of_the_mean_size": 8.3, "mean_absolute_difference_in_changes_between_members_as_percent_of_their_mean_size": 8.0}, "RPBE against r²SCAN": {"on_each_member's_sign": {"agree": 4, "disagree": 0, "too_close_to_tell": 1}, "on_each_pair's_order": {"agree": 7, "disagree": 0, "too_close_to_tell": 3}, "mean_difference": -0.004, "mean_absolute_difference_as_percent_of_the_mean_size": 6.2, "mean_absolute_difference_in_changes_between_members_as_percent_of_their_mean_size": 7.4}, "HSE06 against r²SCAN": {"on_each_member's_sign": {"agree": 4, "disagree": 0}, "on_each_pair's_order": {"agree": 5, "disagree": 0, "too_close_to_tell": 1}, "mean_difference": 0.065, "mean_absolute_difference_in_changes_between_members_as_percent_of_their_mean_size": 3.4}}}, {"quantity": "Ti 2p3/2 binding energy from the clean face's vacuum level, in eV", "methods_and_checks": ["Plane-wave PAW DFT in VASP 6.6.1, as the difference of total energies with and without a core hole, corrected on a surface for the hole's periodic images. Each functional takes the same structure, which r²SCAN+rVV10 in our DFT code relaxed, mostly from a learned potential's proposal. Each element's binding energies are tied to one measured line, so the functionals' agreement on their size shows little, and it's their changes between members that test them. The runs have a frozen core, and on our test molecules r²SCAN's 2p shifts of Al, Si, P and S were on average 6 to 7% larger than all-electron PySCF's, by up to 0.6 eV, and some metals' were off by as large a share or more. A small shift whose initial- and final-state parts nearly cancel can be off by a larger one. A member with unlike atoms of an element gives the sort that its note names. Unless the quantity names an element, that atom can be of another element from one member to the next, as the one that binds comes first. Outside metals each face has its own zero, its vacuum level, so a change of binding energy between faces includes that of their potentials, and spectra wouldn't show it as it stands. Members can differ in their site and coverage, and their own records have the known errors."], "members": [{"member": "β-Si₃N₄(0001) with 6.0 NH₂ and 6.0 NH per nm²", "note": "2p3/2 of Ti in TiBr4, bonded to 4 Br, and to N of the surface; its own record has a doubt; its sort is unchecked against measurements. Its energy was slow to settle, probably as electrons drifted into a level that the hole pulls down, so every functional's value may include some or all of that transfer. Its values, but for PBEsol's, are from a second start, which stops sooner, with less transfer of electrons, and where a transfer is real the first may be the better.", "HSE06": 461.4, "PBEsol": 460.81}, {"member": "hydroxylated α-Al₂O₃(0001), with 15.3 bridging OH per nm²", "note": "2p3/2 of Ti in TiBr4, bonded to 4 Br, and to 3 O of the surface; its own record has a doubt; its sort is unchecked against measurements. Its energy was slow to settle, probably as electrons drifted into a level that the hole pulls down, so every functional's value may include some or all of that transfer. Its values, but for PBEsol's, are from a second start, which stops sooner, with less transfer of electrons, and where a transfer is real the first may be the better.", "r²SCAN": 461.86, "HSE06": 461.9, "PBEsol": 461.45}, {"member": "amorphous SiO₂ with 4.1 OH per nm²", "note": "2p3/2 of Ti in TiBr4 (which has no bond to the surface), bonded to 4 Br; its sort is unchecked against measurements", "r²SCAN": 463.5, "HSE06": 463.48, "PBEsol": 463.05}, {"member": "α-cristobalite SiO₂(101) with 4.9 single silanols per nm²", "note": "2p3/2 of Ti in TiBr4, bonded to 4 Br, and to O of the surface; its sort is unchecked against measurements", "r²SCAN": 463.54, "HSE06": 463.52, "PBEsol": 463.11}, {"member": "α-cristobalite SiO₂(101) with 2.4 OSiMe₃ and 2.4 OH per nm²", "note": "2p3/2 of Ti in TiBr4, bonded to 4 Br, and to O of the surface; its own record has a doubt; its sort is unchecked against measurements. Its energy was slow to settle, probably as electrons drifted into a level that the hole pulls down, so every functional's value may include some or all of that transfer.", "r²SCAN": 462.65, "HSE06": 462.67, "PBEsol": 462.2}]}, {"quantity": "Br 3d5/2 binding energy from the clean face's vacuum level, in eV", "methods_and_checks": ["Plane-wave PAW DFT in VASP 6.6.1, as the difference of total energies with and without a core hole, corrected on a surface for the hole's periodic images. Each functional takes the same structure, which r²SCAN+rVV10 in our DFT code relaxed, mostly from a learned potential's proposal. Each element's binding energies are tied to one measured line, so the functionals' agreement on their size shows little, and it's their changes between members that test them. The runs have a frozen core, and on our test molecules r²SCAN's 2p shifts of Al, Si, P and S were on average 6 to 7% larger than all-electron PySCF's, by up to 0.6 eV, and some metals' were off by as large a share or more. A small shift whose initial- and final-state parts nearly cancel can be off by a larger one. A member with unlike atoms of an element gives the sort that its note names. Unless the quantity names an element, that atom can be of another element from one member to the next, as the one that binds comes first. Outside metals each face has its own zero, its vacuum level, so a change of binding energy between faces includes that of their potentials, and spectra wouldn't show it as it stands. Members can differ in their site and coverage, and their own records have the known errors."], "members": [{"member": "β-Si₃N₄(0001) with 6.0 NH₂ and 6.0 NH per nm²", "note": "3d5/2 of Br in TiBr4, bonded to Ti; its own record has a doubt; its sort is unchecked against measurements. Its energy was slow to settle, probably as electrons drifted into a level that the hole pulls down, so every functional's value may include some or all of that transfer.", "r²SCAN": 72.88, "HSE06": 72.96, "PBEsol": 72.91}, {"member": "hydroxylated α-Al₂O₃(0001), with 15.3 bridging OH per nm²", "note": "3d5/2 of Br in TiBr4, bonded to Ti; its sort is unchecked against measurements", "r²SCAN": 72.34, "HSE06": 72.37, "PBEsol": 72.42}, {"member": "amorphous SiO₂ with 4.1 OH per nm²", "note": "3d5/2 of Br in TiBr4 (which has no bond to the surface), bonded to Ti; its sort is unchecked against measurements", "r²SCAN": 75.31, "HSE06": 75.33, "PBEsol": 75.26}, {"member": "α-cristobalite SiO₂(101) with 4.9 single silanols per nm²", "note": "3d5/2 of Br in TiBr4, bonded to Ti; its sort is unchecked against measurements", "r²SCAN": 74.92, "HSE06": 74.95, "PBEsol": 74.91}, {"member": "α-cristobalite SiO₂(101) with 2.4 OSiMe₃ and 2.4 OH per nm²", "note": "3d5/2 of Br in TiBr4, bonded to Ti; its sort is unchecked against measurements", "r²SCAN": 74.11, "HSE06": 74.15, "PBEsol": 74.1}], "agreement": {"margin": 0.1, "all methods": {"on_each_member's_sign": {"agree": 5, "disagree": 0}, "on_each_pair's_order": {"agree": 10, "disagree": 0}}, "HSE06 against r²SCAN": {"on_each_member's_sign": {"agree": 5, "disagree": 0}, "on_each_pair's_order": {"agree": 10, "disagree": 0}, "mean_difference": 0.04, "mean_absolute_difference_as_percent_of_the_mean_size": 0.1, "mean_absolute_difference_in_changes_between_members_as_percent_of_their_mean_size": 1.6}, "PBEsol against r²SCAN": {"on_each_member's_sign": {"agree": 5, "disagree": 0}, "on_each_pair's_order": {"agree": 10, "disagree": 0}, "mean_difference": 0.008, "mean_absolute_difference_as_percent_of_the_mean_size": 0.0, "mean_absolute_difference_in_changes_between_members_as_percent_of_their_mean_size": 3.8}}}]}